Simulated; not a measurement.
{"formula": "W5RuPt4", "space_group": "P4/mmm", "property": "Mössbauer parameters", "of": {"nucleus": "99Ru"}, "method": {"name": "r²SCAN", "program": "dft", "known_error": "In our tests its isomer shifts missed 11 measured ones by 0.06 mm/s on average, of a range of 1.9."}, "notes": ["The parameters are for atoms at rest. Velocities are for the γ ray of 89.4 keV. The coupling is eQVzz, for the excited level's tabulated quadrupole moment Q of +231 mb (Stone, IAEA, INDC(NDS)-0833, 2021).", "The isomer shift is against Ru metal, from the density at the nucleus by a straight line that is fitted to the measured shifts of 11 sites. Four of those are complex ions, which we calculated in salts of our own choice. We haven't compared this nucleus's calculated couplings with measured ones.", "Spin–orbit coupling is left out, which can move the gradients at and beside W and Pt. In our tests it moved some heavy elements' by next to nothing, and Bi's in Bi₂Se₃ by over half."], "values": {"sites": {"Ru": {"isomer_shift_mm_per_s": 0.1, "quadrupole_coupling_mm_per_s": 0.1, "Vzz_1e21_V_per_m2": 1.3, "asymmetry": 0, "Vzz_axis": "along c"}}}, "structure": {"cell": {"a": 2.731, "c": 20.335}, "sites": [["W", "1a", 0, 0, 0], ["W", "2g", 0, 0, 0.2029], ["W", "2g", 0, 0, 0.4068], ["Ru", "1d", 0.5, 0.5, 0.5], ["Pt", "2h", 0.5, 0.5, 0.1013], ["Pt", "2h", 0.5, 0.5, 0.3033]], "relaxed_in": "r²SCAN", "starting_structure": "a calculated one from the Alexandria database"}, "ground_state": {"method": "r²SCAN", "program": "dft", "energy_above_hull_meV_per_atom": 90, "magnetic_order": "none"}, "notes_on_the_results": {"notes": ["By Löwdin's projections, Ru's d orbitals hold 7.23 electrons, and dxy + dx²−y² − (dxz + dyz)/2 − dz² is +0.08, with z along the axis of Vzz. These counts move charge from anions to cations, so they compare only between sites with like neighbours, and to about 0.03 electron. A positive imbalance makes Vzz more positive, but uneven p orbitals, which aren't counted, often outweigh it."]}, "run_times": {"this_property": ["r²SCAN single point with electric field gradients, 2 runs (10 atoms): 18 s (1,296 k-points) and 34 s (2,646 k-points) on 16 vCPUs (Intel Xeon).", "r²SCAN single point (10 atoms, 676 k-points): 27 s on 4 vCPUs (Intel Xeon).", "Together these used 16 vCPU-minutes."]}}